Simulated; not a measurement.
{"material": "amorphous Ta₇₆Ga₁₃Nb₁₁ oxide", "family": "optical oxide films and glasses", "design": {"base": "Ta", "second": "Ga", "second_percent": 13, "third": "Nb", "third_percent": 11, "fourth": null, "fourth_percent": 0}, "nominal_atomic_percent": {"Ga": 3.86, "Nb": 3.26, "O": 70.33, "Ta": 22.55}, "method": "The learned potential PET-MAD-S 1.6 cooled 6 melts of about 101 atoms (starting temperature 4000 to 4400 K) at 88 to 98 K/ps, with its pressure corrected to DFT's, to 45% of their starting temperature, and then to 300 K in a few ps. r²SCAN+rVV10 then relaxed each glass's atoms and volume at 0 K. Springs kept the hot anions from pairing. So fast a quench leaves more disorder than a real glass has, and the composition may really crystallise or unmix. VASP then calculated the cells in r²SCAN+rVV10 at one k-point, without spin. A cell counts as relaxed if no force is over 0.15 eV/Å. A learned potential proposes how the ions follow a strain or a field, and directions in which it slides are pinned. That can leave one cell's modulus a fifth too high. The moduli are Voigt's averages, an upper bound. Neighbours are counted within 1.32 times the cation's usual distance to its three nearest anions, and their means are over the cations. The mean bond length averages each kind of bond's median. The formation energy is from the elements' crystals and molecules, whose runs had their own cutoff and k-meshes, with no correction. The electrons' responses are plain r²SCAN's. The spectrum is of independent electrons on a finer mesh, with the empty bands raised by HSE06's shift. Tauc's line is fitted where α is 30,000 to 200,000 per cm, and no gap is given where it ends well below the cells' lowest transitions. The index is at 633 nm, from ε∞ in a finite field, with that spectrum's dispersion.", "check_against_measurements": {"summary": "Against measurements on dense films and bulk glasses of oxides and oxynitrides, this method's mean error, and its root-mean-square error in a change, were: density 1% low and 5% (45 cases); Young's modulus 18% low and 21% (29 cases); index 1% high and 3% (34 cases); dielectric constant κ 3% low and 37% (76 cases); Tauc gap 13% low and 23% (31 cases, and 1 with no value). Over amorphous materials of all sorts, they were 1% high and 2% for 50 bond lengths, and 1% high and 13% for 53 coordination numbers. No formation energy or thermal conductivity was compared.", "properties": {"density": {"bar": "met", "least_change_taken_as_resolved": "12%"}, "Young's modulus": {"bar": "missed, with an error in a change of 21% (23% among films), against a bar of 11% and 64% for predicting no change", "least_change_taken_as_resolved": "26%"}, "refractive index": {"bar": "missed, with an error in a change of 4.1% among films, against a bar of 3.5% and 19% for predicting no change", "least_change_taken_as_resolved": "7%"}, "dielectric constant κ": {"bar": "missed, with an error in a change of 37% (45% among films), against a bar of 15% and 90% for predicting no change", "least_change_taken_as_resolved": "57%"}, "Tauc gap": {"bar": "missed, with an error in a change of 23%, against a bar of 9% and 39% for predicting no change", "least_change_taken_as_resolved": "26%"}, "mean bond length": {"bar": "missed, with an error in a change of 2.7% among films, against a bar of 2% and 22% for predicting no change", "least_change_taken_as_resolved": "4%"}, "mean coordination number": {"bar": "missed, with an error in a change of 13% (15% among films), against a bar of 10% and 69% for predicting no change", "least_change_taken_as_resolved": "17%"}}}, "density_g_per_cm3": {"mean": 6.881, "standard_error": 0.049, "cells": 6}, "youngs_modulus_gpa": {"mean": 85.128, "standard_error": 3.951, "cells": 6}, "refractive_index": {"mean": 2.071, "standard_error": 0.013, "cells": 4}, "static_dielectric_constant": {"mean": 17.221, "standard_error": 0.614, "cells": 4}, "tauc_gap_ev": {"mean": 4.601, "standard_error": 0.015, "cells": 4}, "mean_coordination": {"mean": 5.506, "standard_error": 0.047, "cells": 6}, "mean_bond_length_angstrom": {"mean": 1.949, "standard_error": 0.006, "cells": 6}, "formation_energy_ev_per_atom": {"mean": -2.897, "standard_error": 0.004, "cells": 6}, "reuss_lower_bound_on_youngs_modulus_gpa": 75.615, "neighbours": {"Ga": {"O": {"number": 4.348, "median_distance_angstrom": 1.865}}, "Nb": {"O": {"number": 5.5, "median_distance_angstrom": 1.953}}, "O": {"Ga": {"number": 0.234, "median_distance_angstrom": 1.865}, "Nb": {"number": 0.258, "median_distance_angstrom": 1.953}, "Ta": {"number": 1.829, "median_distance_angstrom": 1.959}}, "Ta": {"O": {"number": 5.701, "median_distance_angstrom": 1.959}}}, "spectrum": {"note": "Near and below the gap it includes the defect states that so fast a quench leaves.", "photon_energy_ev": [3.6, 4.1, 4.6, 5.1, 5.6, 6.1, 6.6, 7.1, 7.6], "epsilon_2": [0.0, 0.0, 0.054, 0.689, 2.391, 4.268, 5.204, 5.33, 5.038]}, "notes_on_the_results": {"remarks": ["HSE06's highest filled and lowest empty levels at Γ, which may be a defect's, lie 4.71, 4.41, 4.63, 4.46 eV apart in the cells. It puts the six levels on each side of the gap 1.08 eV further apart, on average, than r²SCAN does.", "Tauc's line is fitted to the cells' mean r²SCAN spectrum of independent electrons, raised by that much, where α is 30,000 to 200,000 cm⁻¹. α first reaches 10,000 cm⁻¹ at 4.75 eV and 100,000 cm⁻¹ at 5.25 eV.", "The cells' own indices are 2.078, 2.057, 2.103, 2.046, and those cells' mean density is 6.875 g/cm³."]}, "run_times": ["melt and quench on the learned potential PET-MAD-S 1.6 (with VASP's single points, to correct its pressure), 6 runs (101 to 102 atoms): 7,483 to 10,038 s each on 4 vCPUs (AMD EPYC).", "r²SCAN+rVV10 relaxation in VASP, 6 runs (101 to 102 atoms): 703 to 3,863 s each on 16 vCPUs (AMD EPYC, Intel Xeon).", "r²SCAN response to a field in VASP, 4 runs (101 atoms): 1,977 to 4,253 s each on 16 vCPUs (AMD EPYC, Intel Xeon).", "r²SCAN+rVV10 force constants in VASP, 4 runs (101 atoms): 885 to 1,668 s each on 16 vCPUs (AMD EPYC, Intel Xeon).", "r²SCAN+rVV10 elastic constants in VASP, 6 runs (101 to 102 atoms): 2,184 to 3,249 s each on 16 vCPUs (AMD EPYC, Intel Xeon).", "HSE06 levels in VASP, 4 runs (101 atoms): 422 to 456 s each on 16 vCPUs (AMD EPYC, Intel Xeon).", "r²SCAN optical spectrum in VASP, 4 runs (101 atoms): 630 to 1,025 s each on 16 vCPUs (AMD EPYC, Intel Xeon)."]}